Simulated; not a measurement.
{"formula": "Ca2MgSi2O7", "space_group": "P2_1/c", "property": "surface energy and band edges", "of": {"face": "(0 0 1)", "termination": "O (out of SiO2), with Ca at 0.86 Å, O at 1.10 Å, SiO (out of SiO2) at 1.26 Å and Mg at 1.57 Å beneath it as cut"}, "method": {"name": "r²SCAN on a slab", "program": "dft"}, "notes": ["The cut isn't flat, but goes round some atoms.", "The cut breaks 17.1 Ca–O (2.36 to 2.73 Å) and 2.8 Mg–O (1.94 Å) bonds per nm², besides 2.8 Ca–O (3.00 Å) contacts, for the two new faces together.", "The slab is bare and stoichiometric. A learned potential (PET-OMat) chose its cut and starting positions, from which r²SCAN relaxed it, with its middle held.", "The remaining notes are on the crystal's structure and ground state.", "The gap in r²SCAN is typically 20 to 30% too narrow, by our tests."], "caution": "Some of these results are doubtful; see the notes after them.", "structure": {"cell": {"a": 9.122, "b": 7.71, "c": 9.826, "beta": 121.43}, "sites": [["Ca", "4e", 0.0702, 0.2175, 0.026], ["Ca", "4e", 0.4187, 0.5536, 0.6987], ["Mg", "4e", 0.2155, 0.6052, 0.8882], ["Si", "4e", 0.1607, 0.541, 0.2878], ["Si", "4e", 0.3864, 0.2295, 0.4181], ["O", "4e", 0.0045, 0.0619, 0.6404], ["O", "4e", 0.1426, 0.5512, 0.4442], ["O", "4e", 0.179, 0.7287, 0.2243], ["O", "4e", 0.2503, 0.095, 0.2837], ["O", "4e", 0.3404, 0.0705, 0.8408], ["O", "4e", 0.3745, 0.2266, 0.5759], ["O", "4e", 0.432, 0.6856, 0.0671]], "relaxed_in": "r²SCAN", "starting_structure": "a calculated one from the Materials Project", "slab": {"atoms": 144, "thickness_A": 25.2, "surface_cell": {"a": 7.71, "b": 9.12, "gamma": 90.0}}}, "values": {"surface_energy_J_per_m2": null, "ionisation_energy_eV": null, "electron_affinity_eV": null}, "ground_state": {"method": "r²SCAN", "program": "dft", "energy_above_hull_meV_per_atom": 20, "magnetic_order": "none"}, "notes_on_the_results": {"notes": ["More than 3.5 Å below the face, neighbouring atoms move 0.6 Å against each other as the slab relaxes, so it may no longer be a piece of this crystal. So its figures are unreliable, and none is given as a value."], "on_the_method": {"known_error": "None applies, since it gives no value."}}, "run_times": {"this_property": ["The learned potential PET-OMat, first guess at the structure, which DFT may not use (48 atoms): 17 s on 4 vCPUs (AMD EPYC).", "The learned potential PET-OMat, screening and relaxations of candidate slabs, 4 runs: from 2.2 min (at most 128 atoms, 1 face) to 15 min (at most 200 atoms, 6 faces) on 16 vCPUs (Intel Xeon), summing to 30 min.", "r²SCAN relaxation in a fixed cell, 6 runs (6 k-points, cell with vacuum): from 31 s (96 atoms, 8 steps) to 2.9 min (144 atoms, 8 steps) on 16 vCPUs, summing to 8.3 min.", "r²SCAN single point, 11 runs: from 13 s (48 atoms, 3×3×3 k-mesh) to 2.6 min (144 atoms, 9 k-points, cell with vacuum) on 16 vCPUs, summing to 8.3 min.", "r²SCAN single point with band energies, 4 runs: from 6 s (48 atoms, 20 k-points, bands at 1 k-point) to 4.6 min (144 atoms, 9 k-points, bands at 14 k-points, cell with vacuum) on 16 vCPUs, summing to 11 min.", "r²SCAN single point with band energies (48 atoms, 8 k-points, bands at 1 k-point): 24 s on 4 vCPUs (Intel Xeon).", "HSE06 single point with band energies (48 atoms, 8 k-points, bands at 1 k-point): 19 s on 16 vCPUs (AMD EPYC).", "HSE06 single point, 2 runs (96 atoms, 4 k-points, cell with vacuum): 88 s to 2.9 min each on 16 vCPUs.", "Together these used 17 vCPU-hours.", "These runs were for 3 cuts of its faces together."]}}